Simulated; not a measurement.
{"formula": "BaCaCu10", "space_group": "Pmmm", "property": "orbital make-up of the electronic states", "method": {"name": "r²SCAN, with Löwdin's projections of the states", "program": "our DFT code", "known_error": "In our tests on 61 crystals, our DFT code and VASP agreed within 0.05 eV on a centre and 1 point on a share nine times in ten, but another choice of orbitals often changes a share by 10 to 60% of itself, and typically moves a centre by 0.1 eV, or by 0.3 for an early metal's d and 0.7 for a metal's p."}, "notes": ["Our DFT code projects the states on free atoms' orbitals, made orthogonal by Löwdin's method, and our own script averages over energy, so counts and shares are approximate.", "A shell's centre is the mean energy of the middle 80% of its filled states, over all its element's atoms, and its marks are the means around their 10% and 90% points. Its count includes its share of the bonds, so a formally empty shell has one too.", "Energies are from the Fermi level, and states are counted down to −12 eV, or −17 for Ba 5p. A shell may have gaps between its marks, so its centre is a mean and needn't be a level. Weight in a distant band can pull a mark far out, and the centre too.", "Densities of states are of both spins, and are converged to about 5%, except beside narrow peaks and in dips. Those at the Fermi level are averaged over about 0.1 eV, so beside a steep edge they take in its tail.", "The empty d shells of Ba and Ca are projected on for the shares, and not for the counts.", "The d shells of Ba and Ca are wide enough to take in part of the neighbours' states, so their weight at the Fermi level can be too high.", "These states are calculated without spin–orbit coupling, which would split Ba 5p."], "caution": "Some of these results are doubtful; see the notes after them.", "values": {"filled_shells": {"Ba 5p": {"electrons_per_atom": 6.0, "centre_eV": -13.56, "lower_mark_eV": -13.8, "upper_mark_eV": -12.0}, "Cu 3d": {"electrons_per_atom": 9.8, "centre_eV": -3.1, "lower_mark_eV": -4.2, "upper_mark_eV": -2.1}}, "states_at_the_fermi_level_per_eV_per_atom": 0.43, "mean_states_per_eV_per_atom_in_ranges_from_the_fermi_level": {"−1.5 to 0 eV": 0.3, "−0.3 to 0 eV": 0.39, "0 to 0.3 eV": 0.4, "0 to 1.5 eV": 0.44}, "shares_at_the_fermi_level_percent": {"Cu 3d": 21, "Ba 5d": 17, "Ca 3d": 10, "the rest": 52}, "states_at_the_fermi_level_per_eV_per_atom_of_its_element": {"Ba 5d": 0.89, "Ca 3d": 0.5, "Cu 3d": 0.11}}, "structure": {"cell": {"a": 3.992, "b": 5.211, "c": 9.032}, "sites": [["Ba", "1a", 0, 0, 0], ["Ca", "1g", 0, 0.5, 0.5], ["Cu", "1d", 0.5, 0, 0.5], ["Cu", "1f", 0.5, 0.5, 0], ["Cu", "2q", 0, 0, 0.3428], ["Cu", "2r", 0, 0.5, 0.1792], ["Cu", "4v", 0.5, 0.257, 0.2629]], "relaxed_in": "r²SCAN", "starting_structure": "a calculated one from the Alexandria database"}, "ground_state": {"method": "r²SCAN", "program": "our DFT code", "energy_above_hull_meV_per_atom": 34, "magnetic_order": "none"}, "notes_on_the_results": {"notes": ["Within 1.5 eV of the Fermi level the density of states, per eV and atom and averaged over about 0.1 eV, is highest (0.50) at +0.95 eV. Within 1.5 eV of the Fermi level it is lowest (0.24) at −0.75 eV.", "The rest of the states lies in shells that aren't named, such as most elements' outer s, or in no orbital, as between the atoms. At the Fermi level it is so large that the named shells are a poor description. Most metals' empty p shells aren't projected on, so their neighbours' counts and shares take in part of that weight."]}, "run_times": {"this_property": ["Our DFT code, r²SCAN single point with density of states, 2 runs (12 atoms, 252 k-points, 1,768-point k-mesh for the density of states): 39 to 44 s each on 16 vCPUs.", "Of these, the runs added for the analysis of the shells (methods run: r²SCAN) used 10 vCPU-minutes.", "Of these, the runs added for the analysis of the Fermi level (methods run: r²SCAN) used 12 vCPU-minutes.", "A calculation may also rest on runs that weren't added for it."]}}